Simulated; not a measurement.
{"series": "Exchange of hydroxide, oxide or water for C₂H₂O₄, to give Ti(IV) with 2 × oxalate, at a net charge of q", "what_changes": "the net charge q, by protons", "about": "These values are gathered from the members' own records, and the series may have further members that aren't given here. A pair of members is compared in the methods that have both. The methods disagree on it if two put it in opposite orders, each by more than any stated margin, and it's otherwise too close to tell if one is within that margin. Signs are counted likewise. A percentage is null where the mean size is within the margin. Agreement between methods doesn't show that they're right.", "quantities": [{"quantity": "log₁₀ K of exchange, with 12 outer waters", "methods_and_checks": ["Single points in def2-TZVPD and SMD water, with any CCSD(T) in a local approximation (DLPNO) and near its basis limit, on B3LYP-D4's structures and vibrations of the lowest forms that a learned potential proposed, at 25 °C. Any CCSD(T) has ωB97M-V's outer waters. All methods share their arrangements, which scatter by about 6 kJ/mol a solute, so small differences between members may be chance. We found too few measured constants of this sort to check it. As a rough guide, this is the check of our binding constants. Against 553 binding constants that were measured, or follow from measured constants, ωB97M-V's values with 12 outer waters were 2.5 powers of ten off on average (50% of their mean size), with a mean error of +1.8.", "The local approximation can err more for a metal's oxo ions than for other species. On seven such reactions it was within 0.04 eV of canonical CCSD(T) for four, and off by 1.0, 2.2 and 2.3 powers of ten for the rest, the last being for HMnO₄'s pKa with no outer waters, which it puts at −2.0 against the canonical −4.3 (about 50% off)."], "members": [{"member": "q = 0", "note": "[Ti(C₂O₄)(OH)₂(H₂O)₂] + C₂H₂O₄ ⇌ [Ti(C₂O₄)₂(H₂O)₃] + H₂O.", "ωB97M-V": 1.8, "PBE0-D3(BJ)": 2.2, "r²SCAN-D4": 3.6, "CCSD(T)": 4.9}, {"member": "q = −2", "note": "[TiO(C₂O₄)(OH)₂]²⁻ + C₂H₂O₄ ⇌ [Ti(C₂O₄)₂(OH)₂]²⁻ + H₂O.", "ωB97M-V": 13.5, "PBE0-D3(BJ)": 13.0, "r²SCAN-D4": 12.5}]}, {"quantity": "log₁₀ K of exchange, with no outer waters", "methods_and_checks": ["Single points in def2-TZVPD and SMD water, with any CCSD(T) in a local approximation (DLPNO) and near its basis limit, on B3LYP-D4's structures and vibrations of the lowest forms that a learned potential proposed, at 25 °C. Each species' form was chosen by ωB97M-V, allowing for outer waters, and so needn't be its lowest without them, or in another method. We found too few measured constants of this sort to check it. As a rough guide, this is the check of our binding constants. Against 553 binding constants that were measured, or follow from measured constants, ωB97M-V's values with no outer waters were 9.3 powers of ten off on average (185% of their mean size), with a mean error of +9.3.", "The local approximation can err more for a metal's oxo ions than for other species. On seven such reactions it was within 0.04 eV of canonical CCSD(T) for four, and off by 1.0, 2.2 and 2.3 powers of ten for the rest, the last being for HMnO₄'s pKa with no outer waters, which it puts at −2.0 against the canonical −4.3 (about 50% off)."]}, {"quantity": "the product's shortest bond from the centre to that ligand, in Å", "methods_and_checks": ["B3LYP-D4 in C-PCM water, with no outer waters. Each species' form was chosen by ωB97M-V, allowing for outer waters, and so needn't be its lowest without them, or in another method."], "members": [{"member": "q = 0", "note": "In [Ti(C₂O₄)₂(H₂O)₃].", "B3LYP-D4": 1.907}, {"member": "q = −2", "note": "In [Ti(C₂O₄)₂(OH)₂]²⁻.", "B3LYP-D4": 2.016}]}]}